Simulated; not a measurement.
{"formula": "YbAgMo2O8", "space_group": "I-4", "property": "refractive index and optical absorption", "method": {"name": "r²SCAN by independent particles, moved to HSE06's gap, without excitons, local fields, phonons or spin–orbit coupling", "program": "dft"}, "notes": ["Coordinates of k are in the reciprocal axes of the conventional cell.", "The remaining notes are on the crystal's structure and ground state.", "r²SCAN binds trivalent Yb too weakly, by about 0.6 eV for each Yb atom beyond its usual error, and divalent YbCl₂ by 0.4, in our tests against measurement. It also puts Yb's filled 4f levels too high, which narrows the gap of a compound of divalent Yb or closes it.", "Beside the open 4f shell of trivalent Ce, Eu or Yb, the gap in r²SCAN usually opens at the 4f levels, and was 4 to 8 times too narrow in our tests on five oxides.", "r²SCAN can choose the wrong magnetic order, or give one to a crystal that really has none."], "caution": "Some of these results are doubtful; see the notes after them.", "values": {"refractive_index_at_589_nm": null, "onset_of_direct_absorption_at_1_per_μm_eV": null}, "structure": {"cell": {"a": 5.183, "c": 11.241}, "sites": [["Ag", "2a", 0, 0, 0], ["Yb", "2c", 0, 0.5, 0.25], ["Mo", "2b", 0, 0, 0.5], ["Mo", "2d", 0, 0.5, 0.75], ["O", "8g", 0.1452, 0.2431, 0.4099], ["O", "8g", 0.1665, 0.7435, 0.8312]], "relaxed_in": "r²SCAN", "starting_structure": "a calculated one from the Alexandria database"}, "ground_state": {"method": "r²SCAN", "program": "dft", "energy_above_hull_meV_per_atom": 0, "magnetic_order": "ferromagnetic"}, "notes_on_the_results": {"notes": ["The unshifted direct gap is under 0.15 eV. The dipoles grow as one over that gap, and a shift doesn't shrink them, so the absorption near the edge can be far too high. So none of the figures in these notes is given as a value.", "Optical spectrum by independent particles, in the DFT code with r²SCAN, without excitons, local fields, phonons or spin–orbit coupling. Every transition is moved up by 2.86 eV, which makes the least direct gap 3.01 eV, as in HSE06. That is also its band gap, to within 0.02 eV.", "The transition across r²SCAN's least direct gap, at the zone-boundary point k = (0, 0, 1), is forbidden or nearly so: its Kane energy 2|p|²/m is under 0.01 eV. The first one at that point whose mean Kane energy is 1 eV or more lies 2.58 eV higher. But absorption is strong just above that gap, from transitions at other k-points, so this one doesn't describe the edge, which is given no Kane energy.", "Averaged over polarisations, absorption reaches 1 per μm (10⁴ cm⁻¹) at 3.01 eV, which is 0.01 eV above the band gap of 3.00 eV, and 10 per μm at 3.01 eV. At 589 nm (2.10 eV) there is none.", "Up to 10 eV, the mean ε₂, smoothed by 0.1 eV, has peaks of 7.5 at 3.1 eV, 0.47 at 4.6 eV, 4.2 at 6.5 eV and 5.5 at 7.7 eV.", "With the ions held, the mean permittivity is 4.95 in the static limit, for a long-wave index of 2.22 and a birefringence of 0.096. At 589 nm the mean refractive index is 2.36 (2.40 across c and 2.29 along c), with a birefringence of 0.109. The mean index rises by 0.1838 from 656 to 486 nm, for an Abbe number of 7.4.", "Sunlight (AM1.5G) offers 1.8 mA/cm² above the band gap of 3.00 eV, of which a film 500 nm thick on a mirror, with no reflection at its front, absorbs 1.8. With only the radiative loss of a perfect absorber with that gap, the film's efficiency would be 4.4%.", "The shift exceeds the gap that it corrects, so the strength of the absorption near the edge is uncertain. In a magnet one shift for all transitions is crude, and those within an ion's own shell, which colour many such crystals, are missing. r²SCAN misplaces the f levels of Yb, so the transitions from or to them are unreliable."], "on_the_method": {"known_error": "Our tests don't cover a spectrum that fails its checks."}}, "run_times": {"this_property": ["HSE06 single point with band energies (12 atoms, 4×4×4 k-mesh, bands at 1 k-point, spin-polarised): 2.8 min on 16 vCPUs (Intel Xeon).", "r²SCAN single point with independent-particle optics, 2 runs (12 atoms, 256 k-points, spin-polarised): 4.8 min (1 k-point for the optics, 30 empty bands) and 16 min (50 empty bands, k·p interpolation between the k-points) on 4 vCPUs (Intel Xeon).", "Together these used 2.1 vCPU-hours."]}}